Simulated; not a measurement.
{"formula": "Cs6Hg2Cl", "space_group": "P2_1/c", "property": "magnetic ground state among collinear orders", "method": {"name": "r²SCAN", "program": "dft", "known_error": "On metals with no moment on V to Ni or in an f shell in our tests, it told rightly whether a magnet has a net moment or is an antiferromagnet in 4 of 7, gave moments to 7 of 18 that have no magnetic order, and made weak magnets' moments several times too large. Its competing phases and elements may have used any of our builds. Put on one zero, their energies agreed within 0.13 meV per atom in nine of ten, but about one magnetic run in fifty ended in another state."}, "notes": ["The moments are spins alone, and a site's is that within a sphere whose radius is about 0.4 of its atom's shortest bond.", "The values with spin–orbit coupling rest on a further run, with no atom moved and the spins started along c. All the others leave it out."], "caution": "Some of these results are doubtful; see the notes after them.", "values": {"magnetic_order": "antiferromagnetic", "kind_of_order_is_decided_in_this_method": true, "net_moment_μB_per_formula_unit": 0.0, "site_moments_μB": {"Hg": [0.22, -0.22]}, "with_spin_orbit": {"sizes_of_spin_moments_μB": {"Hg": 0.21}}, "without_it_on_the_same_k_points": {"sizes_of_spin_moments_μB": {"Hg": 0.0}}, "list_of_orders": [{"order": "the ground state's order (spins opposed in all of the Hg–Hg pairs at 6.53 Å and half at 6.79 Å)", "energy_meV_per_magnetic_atom": -32}, {"order": "spins opposed in all of the Hg–Hg pairs at 6.53 Å and none at 6.79 Å", "energy_meV_per_magnetic_atom": -19.1}, {"order": "spins opposed in all of the Hg–Hg pairs at 6.53 Å and all at 6.79 Å", "energy_meV_per_magnetic_atom": -6.3}, {"order": "parallel spins (0.1 μB on Hg)", "energy_meV_per_magnetic_atom": 0}]}, "structure": {"cell": {"a": 9.18, "b": 10.249, "c": 15.673, "beta": 125.92}, "sites": [["Cs", "4e", 0.0914, 0.1928, 0.4417], ["Cs", "4e", 0.2536, 0.6567, 0.4349], ["Cs", "4e", 0.3786, 0.0359, 0.253], ["Hg", "4e", 0.2205, 0.1149, 0.75], ["Cl", "2a", 0, 0, 0]], "relaxed_in": "r²SCAN", "starting_structure": "a calculated one from the Alexandria database"}, "ground_state": {"method": "r²SCAN", "program": "dft", "energy_above_hull_meV_per_atom": 42}, "notes_on_the_results": {"notes": ["By their coarse meshes of k-points, the list's energies can be several meV off.", "Spins are opposed in all of the Hg–Hg pairs at 6.53 Å and in half at 6.79 Å. The spins form (100) layers 3.3 to 4.2 Å apart, two up and two down. Only some starts reach its moments, and DFT often gives such a metal moments that the real one lacks, so this one's may not be real.", "This is the lowest state found from 20 collinear starts. The list's distances and energies, per Hg, are from rougher runs with fewer k-points, on one structure close to the final one. With the two compared states relaxed and with the full k-points, this state lies 26 meV per Hg below parallel spins.", "Spin–orbit coupling takes the ground state's density of states at the Fermi level from 0.32 to 0.00 per eV per atom."]}}